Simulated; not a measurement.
{"step": "H in the O vacancy + H on a nearby anion → the vacancy + H₂, in a cell of charge +2", "site": "a vacancy of O", "place": "1.2 Å into the amorphous SiO₂ from interface 1, the Ga face, (0001), of GaN under SiO₂", "stack": "SiO₂ on the polar faces of GaN", "series": ["the reactions of one O vacancy (at O241, a vacancy of O) in a stack of SiO₂ on the polar faces of GaN, by the reagent", "the step H in the O vacancy + H on a nearby anion → the vacancy + H₂, in a cell of charge +2, at the O vacancy of amorphous SiO₂ in a stack of SiO₂ on the polar faces of GaN, by its depth at interface 1, the Ga face, (0001), of GaN under SiO₂"], "model": "The clean cell has 266 atoms and is 11.5 × 11.5 Å in the plane. It repeats 12 Å of GaN and 13 Å of amorphous SiO₂, with no vacuum. In the plane the GaN has r²SCAN's lattice constant (a = 3.184 Å). The film is one small, fully bonded network of about 2.3 g/cm³, which stands in for the glass. Interface 1 has 12 Ga–O bonds to the film. Interface 2 has seven N–Si and four N–Ga bonds to the film, with four Ga atoms in the film beside it. Both faces' bonding was chosen by counting electrons, to fill every bond and to offset the crystal's polarisation. The cell has one threefold Ga atom and three threefold O atoms. The cell is one of 48 networks that were annealed by switching bonds under a model of springs, with six H atoms on chosen sorts of site. The learned potential PET-MAD relaxed the lowest, and r²SCAN chose among eight for a low energy, a clean gap, a small field in the channel and a usual density. The cell was aged until 47 anneals and pushes with PET-MAD proposed nothing that r²SCAN put 0.01 eV lower. r²SCAN then relaxed its atoms and its period. A real interface has many local structures, and this is only one.", "method": "Plane-wave PAW DFT in our DFT code, with waves that fade out about a cutoff of 510 eV and end at 561, the one k-point (¼, ¼, ¼) and 0.01 eV of Gaussian smearing. A model of springs sketched routes for this step, with its possible partners and the sides from which they meet. A learned potential followed those, and proposed 4 routes. The meta-GGA r²SCAN took a single point at each one's top, and relaxed the ends of the lowest 1, with all atoms free in a fixed lattice. It ran a climbing-image nudged elastic band of five inner images on 1 of them. The screened hybrid HSE06 then relaxed that route's ends and band again. The values in the double range-separated hybrid HISS are single points on HSE06's structures. A charge's periodic images are removed by this study's own solution of Komsa and Pasquarello's model for layered dielectrics. A band edge is the bulk's in the same functional, lined up by the potential in its layer. Every functional's start, top and end were solved with a search for lower electronic states. This is one step at one site of one model, and another mechanism can be lower. The energies have no vibrations, tunnelling or temperature.", "known_errors": "Against 10 measured activation energies of H₂'s reaction with dangling bonds and of the H's loss, with zero-point terms, HSE06 was 0.35 eV off on average (16% of their size). That missed our marks, but beat predicting no change between like cases. The others' mean misses were: HISS 0.36 eV (17%), r²SCAN 0.39 eV (18%). At the Si and Ge of a channel, its barriers counted from H₂ in the gas were on average 0.33 eV too low (21%), and its energies to free an H atom 0.48 eV too high (18%). Some of the measured barriers count from H₂ dissolved in the oxide, which could move that first error by 0.1 eV (6%) either way. Those are all in Si, SiGe, SiC or SiO₂, and no other material's, passivant's or step's energy was checked. In 162 cases drawn at random, a wider search from another seed found a top over 0.1 eV lower in r²SCAN for 11, by up to 1.05 eV (65% of its barrier). In 124 cases, VASP's r²SCAN barrier on the same structures differed by 0.01 eV on average (0.9%).", "notes": ["In r²SCAN the program warned that an end may lie above its minimum, which would make the barrier from it too low.", "The two paths differ in whether Ga136–O153 changes, so some of the functionals' spread may come from that."], "conventions": "The reaction energy is the end's less the start's. Each is this route's own local minimum, with the reactants or the products side by side, and their lowest form can lie well under it. Atoms keep their numbers in the clean stack, but for added ones and the site's own H, which follow those, and z runs across the layers. Each near atom is given in one periodic image, so a bond may cross the cell's edge. An IAO charge is an atom's charge in our DFT code's intrinsic atomic orbitals. This thin cell's gap is wider than the bulk's, so it can hold a carrier on atoms that it would leave in a thick layer.", "bonds_in_HSE06": {"broken": ["Si204–H267", "O254–H268"], "formed": ["Si204–O245", "H267–H268"]}, "barrier_eV": {"HSE06": 0.61, "HISS": 0.62, "r²SCAN": 0.48}, "reverse_barrier_eV": {"HSE06": 0.7, "HISS": 0.77, "r²SCAN": 0.68}, "reaction_energy_eV": {"HSE06": -0.09, "HISS": -0.15, "r²SCAN": -0.19}, "agreement_of_the_functionals": {"spread_of_the_barrier": "0.14 eV, or 23% of HSE06's barrier", "all_give_the_reaction_energy_one_sign": true}, "paths": {"HSE06": {"distance_along_it_angstrom": [0.0, 0.96, 1.81, 2.59, 3.73, 4.97, 6.25], "uncorrected_energy_eV": [0.0, 0.09, 0.24, 0.66, 0.28, 0.04, -0.06], "lengths_angstrom": {"Ga147–H267": [2.72, 3.18, 3.3, 3.34, 3.05, 2.4, 2.2], "Si204–O245": [3.12, 3.1, 3.08, 2.82, 1.86, 1.81, 1.8], "Si204–H267": [1.51, 1.49, 1.51, 1.71, 2.54, 2.9, 3.07], "O254–H268": [1.0, 0.98, 0.99, 1.52, 2.09, 2.73, 3.18], "H267–H268": [2.52, 2.14, 1.44, 0.84, 0.75, 0.75, 0.76]}}, "r²SCAN": {"distance_along_it_angstrom": [0.0, 1.1, 2.37, 3.43, 4.7, 6.32, 6.74], "uncorrected_energy_eV": [0.0, -0.02, 0.23, 0.6, 0.16, -0.09, -0.1], "lengths_angstrom": {"Ga136–O153": [2.24, 3.01, 3.3, 3.45, 3.46, 3.52, 3.51], "Ga147–H267": [2.42, 2.66, 3.2, 3.29, 2.88, 2.2, 2.2], "Si204–O245": [3.23, 3.13, 3.08, 2.79, 1.83, 1.81, 1.81], "Si204–H267": [1.52, 1.51, 1.5, 1.73, 2.73, 3.01, 3.09], "O254–H268": [1.01, 1.0, 0.99, 1.58, 2.19, 3.05, 3.16], "H267–H268": [2.63, 2.54, 1.65, 0.82, 0.75, 0.76, 0.76]}}}, "hydrogen's_vibrations_in_r²SCAN": {"moving_atoms_with_all_others_held": ["H267", "H268"], "harmonic_modes_per_cm": {"start": [809, 846, 876, 1193, 1921, 2854], "top": [409, 492, 844, 988, 1389, 3150], "end": [181, 255, 271, 472, 702, 4152]}, "note": "The top's unstable mode needs atoms that are held here, so it isn't among these, and the top's zero-point term keeps a mode too many.", "zero_point_energy_to_add_eV": {"barrier": {"H": -0.076, "D": -0.054}, "reverse_barrier": {"H": 0.077, "D": 0.054}, "reaction_energy": {"H": -0.153, "D": -0.108}}}, "rates": {"about": "Estimates as (kT/h) exp(−barrier/kT), with any zero-point term above, and with no entropy or tunnelling. They are for atoms that already lie as at that end, so the supply of a reactant isn't in them. A barrier under 0.15 eV has none, nor has a path with no top between its ends, or an end that is held or that lies over a dip. The isotope ratio is from the harmonic partition functions of the modes above. An error of 0.1 eV is a factor of 18 at 125 °C, and of 6 at 400 °C.", "forward at 125 °C": {"log10_per_second": {"HSE06": 6.2, "HISS": 6.0, "r²SCAN": 7.8}, "spread_in_decades": 1.8, "rate_over_that_with_D_for_every_moving_H": 1.6}, "forward at 400 °C": {"log10_per_second": {"HSE06": 9.1, "HISS": 9.1, "r²SCAN": 10.1}, "spread_in_decades": 1.0, "rate_over_that_with_D_for_every_moving_H": 1.2}, "reverse at 125 °C": {"log10_per_second": {"HSE06": 3.1, "HISS": 2.2, "r²SCAN": 3.3}, "spread_in_decades": 1.1, "rate_over_that_with_D_for_every_moving_H": 0.8}, "reverse at 400 °C": {"log10_per_second": {"HSE06": 7.3, "HISS": 6.8, "r²SCAN": 7.5}, "spread_in_decades": 0.7, "rate_over_that_with_D_for_every_moving_H": 1.0}}, "electrons_in_HSE06": {"gap of GaN, eV": 3.21, "start": {"iao_charges": {"H267": -0.22, "H268": 0.43, "Si204": 1.55, "Ga147": 0.95, "O254": -0.74}, "localised orbitals over the valence edge of GaN": [{"eV": 3.7, "spin": "both", "filling": 0.0, "largest_shares": {"Ga147": 0.18, "Ga136": 0.1, "H267": 0.07, "N133": 0.05}}]}, "top": {"iao_charges": {"H267": -0.07, "H268": 0.2, "Si204": 1.74, "Ga147": 0.96, "O254": -0.86}, "localised orbitals over the valence edge of GaN": [{"eV": 3.59, "spin": "both", "filling": 0.0, "largest_shares": {"Ga147": 0.19, "Ga136": 0.09, "H267": 0.05, "N133": 0.05}}]}, "end": {"iao_charges": {"H267": 0.06, "H268": 0.07, "Si204": 1.81, "Ga147": 0.92, "O254": -0.9}, "localised orbitals over the valence edge of GaN": [{"eV": 4.45, "spin": "both", "filling": 0.0, "largest_shares": {"Ga147": 0.14, "Ga149": 0.06, "Ga136": 0.05, "H267": 0.05}}]}}, "ends_in_HSE06": {"start": [{"atom": "H267", "bonds_angstrom": {"Si204": 1.506}}, {"atom": "H268", "bonds_angstrom": {"O254": 0.998}}, {"atom": "Si204", "bonds_angstrom": {"H267": 1.506, "O261": 1.581, "O243": 1.606, "O265": 1.641}, "bond_angles_degrees": [106.4, 107.1, 108.6, 109.1, 109.3, 115.9]}, {"atom": "Ga147", "bonds_angstrom": {"N133": 1.882, "N134": 1.883, "N131": 1.892}, "bond_angles_degrees": [114.5, 117.6, 118.9]}, {"atom": "O254", "bonds_angstrom": {"H268": 0.998, "Si182": 1.773, "Si207": 1.776}, "bond_angles_degrees": [111.9, 123.4, 124.6]}], "end": [{"atom": "H267", "bonds_angstrom": {"H268": 0.761}}, {"atom": "H268", "bonds_angstrom": {"H267": 0.761}}, {"atom": "Si204", "bonds_angstrom": {"O261": 1.57, "O243": 1.573, "O265": 1.623, "O245": 1.805}, "bond_angles_degrees": [86.3, 109.3, 110.0, 112.2, 115.8, 119.3]}, {"atom": "Ga147", "bonds_angstrom": {"N133": 1.885, "N134": 1.885, "N131": 1.895}, "bond_angles_degrees": [114.8, 116.7, 117.2]}, {"atom": "O254", "bonds_angstrom": {"Si182": 1.623, "Si207": 1.632}, "bond_angles_degrees": [127.2]}]}, "near_atoms_in_HSE06_angstrom": {"start": {"H268": [-0.72, -0.26, 1.18], "H267": [-0.16, 0.06, -1.25], "O254": [0.17, -0.64, 1.41], "Si204": [-0.78, 1.35, -0.8], "O265": [-1.79, 0.96, 0.44], "Si207": [1.18, 0.54, 2.28], "Si182": [0.66, -2.31, 1.1], "O243": [0.37, 2.33, -0.26], "O260": [1.7, -2.2, -0.1], "O211": [0.2, 1.78, 2.43], "O261": [-1.67, 1.92, -1.97], "O235": [2.58, 0.6, 1.52], "O233": [-0.43, -3.42, 0.7], "Si185": [1.46, 3.27, -1.03], "O239": [1.3, -2.6, 2.53], "O250": [-2.95, -2.39, 1.18], "Si181": [-3.16, 1.88, 0.71], "O221": [1.53, 0.04, 3.75], "Ga147": [-0.5, -0.56, -3.88], "O247": [0.4, -3.76, -1.81], "O229": [-2.96, -2.66, -1.57], "N134": [-0.02, 1.23, -4.24], "O245": [-2.81, 3.43, 0.35], "N133": [0.78, -1.89, -4.22], "N131": [-2.29, -1.09, -4.17], "Ga119": [-0.08, 1.22, -6.24], "Ga118": [0.79, -1.88, -6.24], "Ga116": [-2.32, -1.12, -6.24], "N102": [-0.55, -0.59, -6.81]}, "top, those over 0.1 Å from the start": {"H268": [0.0, 0.0, 0.0], "H267": [-0.03, 0.28, -0.79], "O254": [0.35, -0.69, 1.32], "Si204": [-0.95, 1.69, -0.51], "O265": [-2.0, 1.16, 0.56], "Si207": [1.19, 0.42, 2.25], "O243": [0.17, 2.7, -0.07], "O260": [1.8, -2.27, -0.1], "O261": [-1.49, 1.72, -1.97], "Si185": [1.36, 3.34, -1.01], "O239": [1.35, -2.7, 2.54], "Si181": [-3.39, 2.04, 0.77], "Ga147": [-0.51, -0.59, -3.98], "O245": [-2.9, 3.53, 0.36]}, "end, those over 0.1 Å from the start": {"H268": [-0.55, -1.14, -1.7], "H267": [-0.56, -0.38, -1.67], "O254": [0.33, -0.68, 1.33], "Si204": [-1.3, 2.31, -0.4], "O265": [-1.96, 1.15, 0.53], "Si207": [1.13, 0.44, 2.2], "Si182": [0.75, -2.23, 1.1], "O243": [0.1, 2.91, 0.01], "O260": [1.82, -2.26, -0.1], "O261": [-1.48, 1.96, -1.92], "O235": [2.59, 0.73, 1.56], "Si185": [1.33, 3.38, -0.99], "O239": [1.36, -2.72, 2.51], "Si181": [-3.39, 1.88, 0.8], "O245": [-2.67, 3.36, 0.14]}}, "run_times": ["r²SCAN relaxation in our DFT code (266 atoms): 59 s on 16 vCPUs (AMD EPYC).", "r²SCAN single point with a search for lower states in our DFT code, 4 runs (266 to 267 atoms): 203 to 357 s each on 16 vCPUs (AMD EPYC, Intel Xeon).", "sketches of the reaction's routes from a model of springs: 4 s on 2 vCPUs (AMD EPYC).", "searches for saddles and their ends with a learned potential, and not DFT (267 atoms): 58 s on one shared H100.", "r²SCAN single point in our DFT code, 4 runs (267 atoms): 46 to 85 s each on 16 vCPUs (AMD EPYC, Intel Xeon).", "r²SCAN relaxation of a reaction's end in our DFT code, 2 runs (267 atoms): 121 to 230 s each on 16 vCPUs (AMD EPYC, Intel Xeon).", "r²SCAN elastic band in our DFT code (267 atoms): 1,715 s on 16 vCPUs (AMD EPYC).", "HSE06 relaxation in our DFT code (266 atoms): 371 s on 16 vCPUs (AMD EPYC).", "HSE06 single point with a search for lower states in our DFT code (266 atoms): 41 s on one H200.", "HSE06 relaxation of a reaction's end in our DFT code, 2 runs (267 atoms): 682 to 1,420 s each on 16 vCPUs (Intel Xeon, Intel Xeon 6975P-C).", "HSE06 elastic band in our DFT code (267 atoms): 6,382 s on 32 vCPUs (Intel Xeon).", "HSE06 single point with a search for lower states in our DFT code, 3 runs (267 atoms): 757 to 2,178 s each on 32 vCPUs (Intel Xeon).", "HISS single point with a search for lower states in our DFT code, 3 runs (267 atoms): 801 to 1,238 s each on 32 vCPUs (AMD EPYC).", "HISS single point with a search for lower states in our DFT code (266 atoms): 93 s on one H200.", "r²SCAN displacements of hydrogen in our DFT code, 3 runs (267 atoms): 442 to 722 s each on 16 vCPUs (AMD EPYC 9755, Intel Xeon)."]}